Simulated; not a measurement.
{"formula": "Rb2CuBrF6", "space_group": "I4/mmm", "property": "spin–orbit splittings at the band edges", "method": {"name": "r²SCAN with spin–orbit coupling", "program": "dft", "known_error": "In our tests on 11 semiconductors with no atom heavier than tellurium, r²SCAN's split-off energies were typically 5% under the measured ones (in Carrier and Wei, arXiv:cond-mat/0403409), while its gaps are usually too narrow, and its spin splittings have had only one test against measurement (Sakano et al., arXiv:1205.3005)."}, "notes": ["The bands, and so the gap, were made self-consistent with spin–orbit coupling, with no atom moved.", "The crystal has an inversion, which with time reversal keeps every level twofold, so no band's spins are split.", "Coordinates of k are in the reciprocal axes of the conventional cell.", "The remaining notes are on the crystal's structure and ground state.", "r²SCAN puts Cu's and Ag's filled d levels too high, so such a compound's gap is typically 1 to 2 eV too narrow, and can close."], "structure": {"cell": {"a": 6.524, "c": 8.53}, "sites": [["Rb", "4d", 0, 0.5, 0.25], ["Cu", "2a", 0, 0, 0], ["Br", "2b", 0, 0, 0.5], ["F", "4e", 0, 0, 0.2699], ["F", "8h", 0.1928, 0.1928, 0]], "relaxed_in": "r²SCAN", "starting_structure": "a calculated one from the Alexandria database"}, "values": {"r²SCAN_gap_without_the_coupling_eV": 1.05, "r²SCAN_gap_with_the_coupling_eV": 0.95, "valence_top_at": "zone-boundary point k = (0.5, 0.5, 0.5)", "conduction_bottom_at": "Γ", "valence_spin_splitting_meV": 0, "valence_spin_splitting_coefficient_α_eV_Å": 0, "conduction_spin_splitting_meV": 0, "conduction_spin_splitting_coefficient_α_eV_Å": 0}, "ground_state": {"method": "r²SCAN", "program": "dft", "energy_above_hull_meV_per_atom": 63, "magnetic_order": "none"}, "notes_on_the_results": {"notes": ["Without the coupling, neither edge is a threefold level that lies clear of the other bands, so no split-off energy is given."]}, "run_times": {"this_property": ["r²SCAN+SOC single point with band energies (10 atoms, 75 k-points, with a search for the band edges over many further k-points): 10 s on 16 vCPUs (Intel Xeon)."]}}